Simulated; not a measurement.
{"formula": "Ca2PdO4", "space_group": "Pbam", "property": "dielectric response", "method": {"name": "r²SCAN perturbation theory, at 0 K", "program": "dft", "known_error": "In our tests against measurements, in r²SCAN, electronic permittivities over 5, in transition metals' compounds, were typically 16% too high (12 crystals), and static ones under 20 in those compounds were 13% off (10, mostly measured at room temperature)."}, "notes": ["In our tests on crystals that have gaps under 1.5 eV and no Pb or Bi, the electronic permittivity was up to 40% off.", "The indices and the reflectance, at normal incidence, hold well below the gap and above the vibrations, and the polarisability is by Clausius and Mossotti's relation. A single permittivity is a mean over directions, and the single index and the reflectance follow from the mean electronic permittivity. The principal indices are listed lowest first, and the birefringence is their spread.", "Tensors have x along a and y in the plane of a and b, and a Born tensor is that of the atom at its site's listed position, with a row for each direction of the field. An element's sites are numbered in the structure's order.", "The listed frequencies are harmonic, at Γ and transverse, with each degenerate set given once. Stability away from Γ wasn't calculated."], "caution": "Some of these results are doubtful; see the notes after them.", "structure": {"cell": {"a": 5.756, "b": 9.422, "c": 3.204}, "sites": [["Ca", "4g", 0.0825, 0.3151, 0], ["Pd", "2b", 0, 0, 0.5], ["O", "4g", 0.213, 0.0488, 0], ["O", "4h", 0.1334, 0.8029, 0.5]], "relaxed_in": "r²SCAN", "starting_structure": "a calculated one from the Open Quantum Materials Database"}, "values": {"static_permittivity": 12.3, "electronic_permittivity": 5.64, "ionic_permittivity": 6.62, "refractive_index": 2.37, "principal_refractive_indices": [2.154, 2.263, 2.675], "birefringence": 0.521, "reflectance_below_the_gap": 0.166, "electronic_polarisability_Å3_per_formula_unit": 12.6, "static_permittivity_tensor": [[11.3, 0, 0], [0, 11.7, 0], [0, 0, 13.7]], "electronic_permittivity_tensor": [[4.64, 0, 0], [0, 5.12, 0], [0, 0, 7.16]], "born_charges_e": [{"site": "Ca", "mean": 2.48, "tensor": [[2.88, 0.32, 0], [0.83, 2.39, 0], [0, 0, 2.18]]}, {"site": "Pd", "mean": 3.01, "tensor": [[1.4, -0.39, 0], [-0.38, 2.59, 0], [0, 0, 5.04]]}, {"site": "O1", "mean": -1.95, "tensor": [[-1.71, -0.36, 0], [-0.44, -1.1, 0], [0, 0, -3.02]]}, {"site": "O2", "mean": -2.04, "tensor": [[-1.87, 0.43, 0], [0.49, -2.59, 0], [0, 0, -1.68]]}], "infrared_active_frequencies_cm-1": [124, 157, 172, 185, 205, 208, 338, 380, 389, 418, 421, 452, 499, 506, 507, 552, 594], "permittivity_that_each_adds": [0.0, 0.0, 0.55, 0.25, 1.16, 0.79, 0.33, 0.02, 0.0, 1.08, 0.44, 0.85, 0.57, 0.43, 0.04, 0.1, 0.0], "other_optical_frequencies_cm-1": [115, 117, 127, 210, 213, 226, 228, 279, 296, 342, 392, 401, 409, 423, 433, 433, 434, 495, 501, 524, 559, 577], "highest_polar_longitudinal_frequency_cm-1": 625}, "ground_state": {"method": "r²SCAN", "program": "dft", "energy_above_hull_meV_per_atom": 0, "magnetic_order": "none"}, "notes_on_the_results": {"notes": ["The k-mesh may be coarse for the vibrations. It wasn't refined further, since a small error in their forces would change the static permittivity by under 4%.", "The least direct gap is only 1.38 eV in r²SCAN, whose gaps are usually too narrow, so the electronic permittivity and the figures that grow with it may be too large. In our tests r²SCAN's ε∞ was 7% above measurement in GaAs, but 29% in Cu₂O, whose band edge has d states.", "Of the 6.62 that the ions add to the mean permittivity, 1.16 comes from the vibration at 205 cm⁻¹ (kinetic energy 66% Ca, 24% Pd and 10% O), 1.08 from that at 418 cm⁻¹ (82% O and 18% Pd) and 0.85 from that at 452 cm⁻¹ (80% O and 16% Ca). The lowest vibration that adds 0.1 or more is at 172 cm⁻¹ (75% Ca, 14% Pd and 11% O), and adds 0.55. The polar vibrations' mean frequency, weighted by what each adds and taken over inverse squares, is 268 cm⁻¹.", "The lowest optical vibration's kinetic energy is 73% Ca and 27% O, and the highest one's 80% O and 20% Pd.", "The structure's symmetry forbids piezoelectricity.", "The remaining notes are on the crystal's structure and ground state.", "In our tests on compounds of Rh, Ir, Pd, Pt or Au with oxygen or a halogen, so narrow a gap in r²SCAN was typically 45 to 65% narrower than HSE06's, which may itself be too wide."]}, "run_times": {"this_property": ["r²SCAN DFPT Γ-point phonons, permittivity and Born charges with their ground state (14 atoms, 120 k-points, further k-points of its own for the field's response): 54 s on 16 vCPUs (AMD EPYC)."]}}